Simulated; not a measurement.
{"fragment": "H2", "formula": "H2", "covered_by": "Cl*, 7 in the cell, or 7.0 a nm²", "face": "Rh(111)", "about": "Part of a network of reactions for the thermal atomic layer deposition of Rh on itself. The slab was cut from the crystal at rev-vdW-DF2's lattice (a = 3.811 Å), and is 6.6 Å thick, with its lowest 50% of atoms held. In rev-vdW-DF2's tests of this slab with Cl, CO and an adatom, a finer k-mesh than the energies' moved an energy of adsorption by up to 0.01 eV (0.6%), a wider cell (where the site was the same) by 0.04 eV (2.1%), and more held layers by 0.06 eV (3.0%), where the percentages are of those energies' mean size. The clean slab has no moment in rev-vdW-DF2, but r²SCAN+rVV10 has a magnetic state that is 3 meV an atom lower, which isn't used.", "method": "Plane-wave PAW DFT in our DFT code. rev-vdW-DF2 made the structures and vibrations, from starts that learned potentials proposed, and r²SCAN+rVV10, optB88-vdW and RPBE are single points on those structures. optB88-vdW is close kin to rev-vdW-DF2, so their agreement shows little. RPBE has no dispersion, so it binds large fragments too weakly, to the slab and to each other. A star marks what is adsorbed. Energies are electronic, with no zero-point energy unless they say so. PET-MAD ran with D3 dispersion. The slab is Rh64, with its lowest 32 atoms held, in a cell of 1.01 nm² by 22.5 Å, with a dipole correction. Its k-mesh is 2×2 shifted for structures and 3×3 shifted for energies, which are extrapolated from a Gaussian smearing of 0.2 eV. Each energy had a search for lower electronic states. rev-vdW-DF2's also tested for a magnet, and the other methods have spin only where it found one. In a bond or a structure the slab's atoms are marked (s) and the layer's (l), and z is from the slab's highest atom under the layer alone. Atoms count as bonded within 1.22 times the sum of their covalent radii plus 0.1 Å, and hollows of different stacking aren't told apart. Wavenumbers are with the slab held still, so by the reduced mass the stretch of a bond to one of its atoms is too low, by up to about half where that atom is much the lighter. The layer is held still too, so the stretch of a heavy atom's bond to one of its light atoms can be several times too low. The layer's copies are spectators, and whatever the equation names is added to them. Every structure has that same count, which stay whole on the slab but are arranged anew, and its energy is taken against the layer alone, as its own search arranged it, which needn't be the lowest way. What is added can squeeze the spectators into the rest of a small cell, which can cost more than on a wide face at this coverage. Only a metal atom that is added, bare or in a complex, may bond to spectators, and not if one of its ligands is their like. Any other bond to one counts as another species, and so as another step. Whether such a layer would form, or last at a process's temperature, isn't tested here.", "the_layer_alone_in_rev-vdW-DF2": {"copies_by_their_bonds": {"Cl to 2 Rh": 5, "Cl to 3 Rh": 2}}, "known_errors": ["Against 9 binding energies of H, O and small molecules on Ru, Rh and Ir, derived from measurements, the mean absolute error was 0.33 eV (29% of the mean size) in rev-vdW-DF2, 0.49 (43%) in r²SCAN+rVV10, 0.33 (29%) in optB88-vdW and 0.29 (25%) in RPBE. In rev-vdW-DF2, all of them were too strong. RPBE's error is mostly that of NH₃ and two alkanes, which it binds too weakly or not at all. In rev-vdW-DF2, 7 differences between them of over 0.2 eV (0.61 on average) were 25% off, and 100% had the right sign. So rev-vdW-DF2 missed our pass mark (0.2 eV and 25%, with differences under 50% off and 85% right in sign). Trends between faces are barely tested. No measured case had a halogen, a precursor or a large ligand, or was on Mo or a compound.", "That check is of clean faces. Among spectators only two values were checked, water's binding among O on Ru and CO's barrier to burning among O on Rh (with 0.44 of a layer, against the measured 0.5), and the mean absolute error was 0.18 eV (20% of the mean size) in rev-vdW-DF2, 0.33 (37%) in r²SCAN+rVV10, 0.18 (21%) in optB88-vdW and 0.27 (30%) in RPBE. These are too few for a pass.", "A lower arrangement may exist. A fragment that is no step's reactant has seldom had such a start.", "Of 161 random states and tops on covered faces, a search twice as long from another seed found one lower by over 0.1 eV for 29 (18%), by 1.12 eV at most, and only a higher one for 25. It found one for 1 of the 2 that had none.", "In 14 random cases with no spin in the narrower cells, VASP's r²SCAN+rVV10 gave the saddles' heights over their two ends within 0.008 eV of this program's on average (1.0% of their mean size), and 0.04 eV at worst."], "search": "The learned potential PET-MAD relaxed 56 starts, and then 32 changes to the lowest. The starts brought the free molecule down onto the layer or into a hole in it, or took its poses from the clean face, so a lower form may lie behind a barrier. Some were set aside, as it left the surface (1 start). Another learned potential relaxed the lowest again. DFT relaxed 6 of the proposed structures.", "reaction": "H2(g) → H2*", "its_energy_eV": {"covered": {"rev-vdW-DF2": -0.02, "r²SCAN+rVV10": 0.0, "optB88-vdW": -0.05, "RPBE": 0.04, "range": "0.09 eV, of values near zero (0.05 eV without RPBE)", "signs": "differ, but only by RPBE's"}, "clean": {"rev-vdW-DF2": -0.47, "r²SCAN+rVV10": -0.65, "optB88-vdW": -0.39, "RPBE": -0.22}}, "rise_from_the_clean_face_eV": {"rev-vdW-DF2": 0.45, "r²SCAN+rVV10": 0.65, "optB88-vdW": 0.34, "RPBE": 0.26, "range": "0.39 eV, 92% of their mean size (0.31 eV without RPBE)", "signs": "agree"}, "entrance": {"about": "A rough estimate of what it costs to get through the layer. PET-MAD pressed the molecule through the layer onto the slab and lifted it off in several ways, and DFT relaxed only the highest point of the lowest one or two, with the height of its centre held and springs that keep its bonds from stretching far, which can raise it. A point whose layer then moved by over 0.8 Å is passed over, so the easiest way in may be lower. It lay 2.9 Å from the slab. That is no saddle, it includes any rearranging of the layer, and the factor has no entropy. The layer moved by up to 0.8 Å in that relaxation, so a point further in may lie higher.", "above_the_free_molecule_eV": {"rev-vdW-DF2": 0.22, "r²SCAN+rVV10": 0.15, "optB88-vdW": 0.21, "RPBE": 0.48, "range": "0.33 eV, 125% of their mean size (0.07 eV without RPBE)", "signs": "agree"}, "°C": [200, 300, 400], "log10_Boltzmann_factor": {"rev-vdW-DF2": [-2.3, -1.9, -1.6], "r²SCAN+rVV10": [-1.6, -1.4, -1.2], "optB88-vdW": [-2.2, -1.9, -1.6], "RPBE": [-5.1, -4.2, -3.6], "range": [3.5, 2.8, 2.4], "range_without_RPBE": [0.7, 0.5, 0.4]}}, "in_rev-vdW-DF2": {"bonded": "it lies clear of the slab", "bonded_on_the_clean_face": "H to 1 Rh (×2)", "bonds_to_the_slab_Å": "none, and the nearest contact is 4.16 Å", "own_bonds_Å": {"H1–H2": 0.75}, "bader_charge_e": -0.0, "bader_charges_e": {"H1": -0.0, "H2": -0.0}, "work_function_eV": {"the_layer_alone": 5.65, "with_it": 5.74}, "wavenumbers_cm-1": "13 96 115 137 152 4285", "to_the_nearest_spectators_Å": ["H1–Cl(l) 3.36", "H2–Cl(l) 3.37", "H1–Cl(l) 3.38"], "structure_Å": "H1 0.00 0.00 3.98; H2 0.75 0.04 4.06; Cl(l) -0.65 2.51 1.84; Cl(l) 3.27 0.86 1.98; Cl(l) -2.70 -0.37 1.99"}, "notes": ["H2* is bound differently on the clean face (H to 1 Rh (×2)), so the two faces' values are of unlike states."], "doubts": ["Some of these results are doubtful; see the notes after them."], "notes_on_the_results": {"doubts": ["On PET-MAD 30 of 40 starts of H2* on the clean face broke up, so it may split as it lands. Its state is only the lowest that stayed whole."]}, "run_times": ["a search for a fragment's layers with the learned potential PET-MAD (80 atoms): 1,320 s on 16 vCPUs (AMD EPYC).", "anneals by molecular dynamics, and relaxations with a learned potential, and not DFT (71 atoms): 82 s on one shared H100.", "relaxations with a learned potential, and not DFT, 2 runs (71 to 73 atoms): 2 s each on one shared H100.", "rev-vdW-DF2 relaxation of a slab in our DFT code, 10 runs (71 to 73 atoms): 32 to 88 s each on 16 vCPUs (AMD EPYC).", "rev-vdW-DF2 single point on a slab in our DFT code, with a search for lower electronic states, 5 runs (71 to 73 atoms): 17 to 310 s each on 16 vCPUs (AMD EPYC).", "a search for a fragment's poses with the learned potential PET-MAD (66 atoms): 152 s on 16 vCPUs (AMD EPYC).", "a search for a fragment's poses among spectators with the learned potential PET-MAD, 2 runs (73 atoms): 245 to 313 s each on 16 vCPUs (AMD EPYC).", "r²SCAN+rVV10 single point on a slab in our DFT code, with a search for lower electronic states, 3 runs (71 to 73 atoms): 113 to 562 s each on 16 vCPUs (AMD EPYC, Intel Xeon).", "optB88-vdW single point on a slab in our DFT code, with a search for lower electronic states, 3 runs (71 to 73 atoms): 40 to 63 s each on 16 vCPUs (AMD EPYC).", "RPBE single point on a slab in our DFT code, with a search for lower electronic states, 3 runs (71 to 73 atoms): 38 to 85 s each on 16 vCPUs (AMD EPYC, Intel Xeon).", "rev-vdW-DF2 force constants of an adsorbate by finite differences in our DFT code (73 atoms): 131 s on 16 vCPUs (AMD EPYC).", "rev-vdW-DF2 relaxation with a molecule's height held in our DFT code, with the learned potential PET-MAD choosing the steps, 2 runs (73 atoms): 79 to 116 s each on 16 vCPUs (AMD EPYC)."]}